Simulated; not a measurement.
{"formula": "Ag4Sn3Se8", "space_group": "R-3m", "property": "phonon spectrum", "method": {"name": "harmonic phonons by finite displacements in r²SCAN+rVV10", "program": "The DFT code for the forces and phonopy 4.13 for the interpolation, with our own scripts for the force constants and sums", "known_error": "In our tests on crystals that r²SCAN makes metals without moments, the entropy at 298 K was typically 2% from the measured one and at worst 13% too low (13 crystals), the highest optical frequency at Γ, without any longitudinal shift, typically 4% and at worst 14% (14), and the zone's boundary wasn't tested."}, "notes": ["The force constants are from frozen waves at 4 distinct wavevectors, on a superlattice that is at least 15 Å across. The softest waves were calculated again with more k-points.", "The electrons are smeared by 0.15 eV, which weakens any anomaly that comes from the Fermi surface.", "The sums over the modes are given whether or not the crystal survives to each temperature, and leave out anharmonicity, thermal expansion and the electrons' part.", "The k-points can move a metal's low modes far: in our tests a denser mesh raised one by half in one metal, and made a large imaginary one real in another.", "An instability that the Fermi surface causes between the calculated wavevectors could be missed, as could a weak one to a uniform strain.", "The Debye temperature is that of a Debye spectrum with the same mean frequency, and can lie far from the usual one, which rests on the sound waves.", "The dispersion's lines are in the reciprocal axes of the conventional cell, and run from Γ up to the wave that doubles the primitive cell. A point with * is interpolated, which is least sure for the lowest branches, and can make a real mode imaginary.", "Wavevectors q are in the reciprocal axes of the conventional cell.", "The values leave out spin–orbit coupling.", "The remaining notes are on the crystal's structure and ground state.", "r²SCAN+rVV10 puts Cu's and Ag's filled d levels too high, so such a compound's gap is typically 0.6 to 1.1 eV too narrow, and can close."], "values": {"has_imaginary_modes": false, "highest_frequency_cm-1": 237, "optical_frequencies_at_gamma_cm-1": [35, 35, 41, 41, 45, 45, 51, 61, 61, 62, 67, 67, 95, 95, 98, 104, 110, 113, 113, 119, 119, 125, 136, 136, 137, 137, 145, 151, 151, 151, 164, 164, 167, 168, 168, 186, 192, 197, 197, 211, 211, 230], "frequencies_at_zone_boundary_cm-1": {"q = (0, 0, 3/2)": [16, 16, 32, 32, 45, 45, 49, 50, 59, 59, 62, 62, 71, 71, 78, 85, 103, 103, 111, 111, 115, 115, 125, 125, 131, 131, 137, 137, 137, 144, 145, 149, 150, 150, 164, 164, 166, 166, 181, 184, 194, 194, 216, 216, 237], "q = (1/2, 0, 1/2)": [22, 33, 36, 36, 40, 47, 49, 51, 57, 59, 64, 64, 71, 83, 89, 91, 95, 95, 99, 107, 108, 123, 123, 127, 136, 140, 140, 142, 144, 145, 146, 149, 156, 160, 162, 166, 166, 175, 177, 186, 190, 200, 203, 216, 222], "q = (0, 1/2, 1)": [25, 32, 35, 42, 50, 54, 54, 54, 56, 59, 62, 66, 75, 75, 79, 91, 98, 100, 103, 108, 117, 118, 124, 125, 134, 137, 138, 142, 145, 149, 149, 149, 152, 152, 162, 172, 173, 180, 181, 183, 189, 195, 199, 218, 220]}, "dispersion_cm-1": {"(ζ, 0, 0)": {"ζ = 0": [0, 0, 0, 35, 35, 41, 41, 45, 45, 51, 61, 61, 62, 67, 67, 95, 95, 98, 104, 110, 113, 113, 119, 119, 125, 136, 136, 137, 137, 145, 151, 151, 151, 164, 164, 167, 168, 168, 186, 192, 197, 197, 211, 211, 230], "ζ = 3/4*": [17, 31, 34, 38, 46, 47, 51, 54, 59, 59, 61, 63, 68, 72, 77, 87, 95, 99, 108, 111, 115, 116, 125, 128, 130, 132, 139, 140, 141, 144, 147, 149, 152, 155, 164, 166, 171, 172, 175, 188, 189, 197, 211, 216, 228], "ζ = 3/2": [25, 32, 35, 42, 50, 54, 54, 54, 56, 59, 62, 66, 75, 75, 79, 91, 98, 100, 103, 108, 117, 118, 124, 125, 134, 137, 138, 142, 145, 149, 149, 149, 152, 152, 162, 172, 173, 180, 181, 183, 189, 195, 199, 218, 220]}, "(ζ, ζ, 0)": {"ζ = 0": [0, 0, 0, 35, 35, 41, 41, 45, 45, 51, 61, 61, 62, 67, 67, 95, 95, 98, 104, 110, 113, 113, 119, 119, 125, 136, 136, 137, 137, 145, 151, 151, 151, 164, 164, 167, 168, 168, 186, 192, 197, 197, 211, 211, 230], "ζ = 1/3*": [28, 35, 36, 41, 43, 51, 54, 56, 59, 61, 62, 65, 68, 83, 86, 89, 95, 98, 100, 109, 119, 119, 121, 131, 135, 136, 137, 141, 142, 143, 151, 152, 152, 158, 163, 168, 170, 177, 177, 192, 193, 194, 196, 217, 218], "ζ = 1/2": [25, 32, 35, 42, 50, 54, 54, 54, 56, 59, 62, 66, 75, 75, 79, 91, 98, 100, 103, 108, 117, 118, 124, 125, 134, 137, 138, 142, 145, 149, 149, 149, 152, 152, 162, 172, 173, 180, 181, 183, 189, 195, 199, 218, 220]}, "(0, 0, ζ)": {"ζ = 0": [0, 0, 0, 35, 35, 41, 41, 45, 45, 51, 61, 61, 62, 67, 67, 95, 95, 98, 104, 110, 113, 113, 119, 119, 125, 136, 136, 137, 137, 145, 151, 151, 151, 164, 164, 167, 168, 168, 186, 192, 197, 197, 211, 211, 230], "ζ = 3/4*": [12, 12, 31, 31, 43, 43, 49, 50, 54, 54, 62, 62, 67, 68, 68, 82, 100, 100, 109, 112, 112, 112, 121, 121, 134, 135, 135, 137, 137, 144, 150, 150, 150, 163, 163, 164, 168, 168, 175, 190, 196, 196, 213, 216, 233], "ζ = 3/2": [16, 16, 32, 32, 45, 45, 49, 50, 59, 59, 62, 62, 71, 71, 78, 85, 103, 103, 111, 111, 115, 115, 125, 125, 131, 131, 137, 137, 137, 144, 145, 149, 150, 150, 164, 164, 166, 166, 181, 184, 194, 194, 216, 216, 237]}}, "density_of_states": {"bin_width_cm-1": 20, "percent_of_modes": [1, 7, 14, 10, 7, 9, 12, 14, 11, 7, 4, 2]}, "mean_frequency_cm-1": 117, "mean_frequency_by_element_cm-1": {"Ag": 80, "Sn": 120, "Se": 135}, "debye_temperature_of_the_mean_frequency_K": 225, "widest_gap_cm-1": 0, "zero_point_energy_meV_per_atom": 21.8, "vibrational_free_energy_meV_per_atom": {"50 K": 20, "100 K": 13, "200 K": -14, "298 K": -54, "600 K": -219, "1000 K": -497}, "vibrational_entropy_J_per_K_mol_atoms": {"50 K": 7.8, "100 K": 18.7, "200 K": 33.7, "298 K": 43.2, "600 K": 60.3, "1000 K": 73.0}, "isochoric_heat_capacity_J_per_K_mol_atoms": {"50 K": 11.6, "100 K": 19.3, "200 K": 23.3, "298 K": 24.2, "600 K": 24.7, "1000 K": 24.9}, "isochoric_specific_heat_at_298_K_J_per_g_K": 0.255, "mean_on_site_force_constant_N_per_m": {"Ag": 55, "Sn": 123, "Se": 96}, "rms_displacement_along_one_axis_at_298_K_Å": {"Ag": 0.164, "Sn": 0.126, "Se": 0.127}, "rms_displacement_along_one_axis_at_0_K_Å": {"Ag": 0.051, "Sn": 0.041, "Se": 0.046}, "rms_displacement_by_axis_at_298_K_Å": {"Ag": {"c": 0.126, "perpendicular to c": 0.18}, "Sn": {"c": 0.146, "perpendicular to c": 0.115}, "Se": {"c": 0.133, "perpendicular to c": 0.124}}}, "structure": {"cell": {"a": 7.9, "c": 20.408}, "sites": [["Ag", "3a", 0, 0, 0], ["Ag", "3b", 0, 0, 0.5], ["Ag", "6c", 0, 0, 0.3665], ["Sn", "9d", 0.5, 0, 0.5], ["Se", "6c", 0, 0, 0.2424], ["Se", "18h", 0.1559, 0.8441, 0.0886]], "relaxed_in": "r²SCAN+rVV10", "starting_structure": "a calculated one from the Alexandria database"}, "ground_state": {"method": "r²SCAN+rVV10", "program": "dft", "energy_above_hull_meV_per_atom": 27, "magnetic_order": "none"}, "notes_on_the_results": {"notes": ["The zone's boundary is listed only where a wave doubles the cell. The softest mode there has 42% of its kinetic energy on Se, 30% on Sn and 28% on Ag, and moves the atoms mostly perpendicular to c. Ag moves furthest.", "The spectrum has no gap wider than 6 cm⁻¹."]}, "run_times": {"this_property": ["r²SCAN+rVV10 single point (15 atoms, 128 k-points): 54 s on 4 vCPUs (Intel Xeon).", "r²SCAN+rVV10 single point, 74 runs: from 13 s (15 atoms, 400 k-points) to 6.4 min (30 atoms, 200 k-points) on 16 vCPUs, summing to 2.5 h.", "phonopy, phonon spectrum and thermal properties from given force constants (15 atoms): 1 s on 4 vCPUs (Intel Xeon).", "phonopy, phonon density of states from given force constants (15 atoms): 1 s on 4 vCPUs (Intel Xeon).", "phonopy, phonon dispersion from given force constants (15 atoms): 1 s on 4 vCPUs (Intel Xeon).", "Together these used 41 vCPU-hours."]}}